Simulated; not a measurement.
{"formula": "Zn11AlSn", "space_group": "C2/m", "property": "Mössbauer parameters", "of": {"nucleus": "119Sn"}, "method": {"name": "r²SCAN", "program": "dft", "known_error": "In our tests its isomer shifts missed 27 measured ones by 0.12 mm/s on average, and its splittings were typically a quarter off, and too large for tin(II)."}, "notes": ["The parameters are for atoms at rest. Velocities are for the γ ray of 23.87 keV. The splitting has the sign of eQVzz, for the excited level's tabulated quadrupole moment Q of −132 mb (Stone, IAEA, INDC(NDS)-0833, 2021).", "The isomer shift is against CaSnO₃ or SnO₂, from the density at the nucleus by a straight line that is fitted to the measured shifts of 27 sites. How well it ranks similar crystals hasn't been tested.", "Spin–orbit coupling is left out, which can move the gradients at and beside Sn. In our tests it moved some heavy elements' by next to nothing, and Bi's in Bi₂Se₃ by over half.", "The remaining notes are on the crystal's structure and ground state.", "r²SCAN puts grey tin, the reference for Sn, about 0.1 eV per atom too far below white tin, the metal (against the real difference in Mehl et al., arXiv:2010.07168). So a metal's formation energy can be about 0.1 eV too high for each Sn atom, as our fit to measured intermetallics also finds, with a wide scatter. That changes its energy above the hull only where elemental Sn is a competing phase."], "caution": "Some of these results are doubtful; see the notes after them.", "values": {"sites": {"Sn": {"isomer_shift_mm_per_s": 3.36, "quadrupole_splitting_mm_per_s": -0.02}}}, "structure": {"cell": {"a": 5.209, "b": 12.573, "c": 6.784, "beta": 112.32}, "sites": [["Zn", "2a", 0, 0, 0], ["Zn", "4f", 0.25, 0.25, 0.5], ["Zn", "8j", 0.1082, 0.1139, 0.7237], ["Zn", "8j", 0.1765, 0.3229, 0.8534], ["Al", "2b", 0, 0.5, 0], ["Sn", "2d", 0, 0.5, 0.5]], "relaxed_in": "r²SCAN", "starting_structure": "a calculated one from the Alexandria database"}, "ground_state": {"method": "r²SCAN", "program": "dft", "energy_above_hull_meV_per_atom": 91, "magnetic_order": "none"}, "notes_on_the_results": {"notes": ["At Sn, a coarser mesh of k-points changes the quadrupole splitting by 0.01 mm/s.", "So its gradient, in 10²¹ V/m², isn't given as a value: Vzz = +0.22 at 60° to its shortest bond (to Zn) and η = 0.46.", "By Löwdin's projections, Sn's valence shell holds 1.92 s and 3.03 p electrons, of which the p orbital along the axis of Vzz holds 1.04 electrons, and the two across it 1.00 each on average. These counts move charge from anions to cations, so they compare only between sites with like neighbours, and to about 0.03 electron. In our tests an imbalance of under 0.2 electron followed the gradient poorly. In a few test crystals an s electron was worth about +3.6 mm/s of shift, and a p electron −0.4."]}, "run_times": {"this_property": ["r²SCAN single point with electric field gradients, 2 runs (13 atoms): 12 s (450 k-points) and 42 s (900 k-points) on 16 vCPUs (AMD EPYC).", "r²SCAN single point (13 atoms, 450 k-points): 26 s on 16 vCPUs (AMD EPYC).", "Together these used 21 vCPU-minutes."]}}